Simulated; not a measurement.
{"formula": "Ti2AlC", "space_group": "P6_3/mmc", "property": "the optical frequencies, with the atoms that move in each", "method": {"name": "lattice dynamics at Γ, starting from the crystal as relaxed in OFR2", "program": "VASP 6.6.1", "run_in": "OFR2", "as_run": ["VASP calculated the vibrations at Γ from displacements in OFR2, for the relaxed crystal."], "in_general": "The harmonic frequencies at the zone centre of the primitive cell are calculated in the ground state's own method and magnetic order, for a metal or an insulator. They leave out the longitudinal shift, anharmonicity and the rest of the zone, so they can't show that a crystal is stable. Against 15 or more crystals' measurements, r²SCAN's and HSE06's highest frequency was typically 2 or 3% off, more if soft. Our DFT code gives the force constants, or VASP the forces on displaced atoms, from which our own scripts take them. The scripts impose the crystal's symmetry and the acoustic sum rule, and find the modes."}, "notes": ["VASP calculated the vibrations at Γ from displacements in OFR2, for the relaxed crystal."], "structure": {"cell": {"a": 3.048, "c": 13.642}, "sites": [["Ti", "4f", "1/3", "2/3", 0.5841], ["Al", "2c", "1/3", "2/3", 0.25], ["C", "2a", 0, 0, 0]], "relaxed_in": "OFR2", "starting_structure": "a calculated one from the Materials Project"}, "values": {"lowest_optical_vibration_at_Γ_in_cm⁻¹": 99, "highest_vibration_at_Γ_without_the_longitudinal_shift_in_cm⁻¹": 650}, "notes_on_the_results": {"notes": ["Optical vibrations at Γ in cm⁻¹, each with the element that has the largest share of its kinetic energy: 99 (×2, 89% Ti), 152 (90% Ti), 153 (×2, 94% Al), 183 (×2, 80% Al), 258 (78% Al), 270 (×2, 100% Ti), 270 (×2, 94% Ti), 322 (80% Al), 364 (100% Ti), 401 (78% Ti), 597 (90% C), 603 (90% C), 650 (×2, 89% C), 650 (×2, 89% C).", "Each element's frequency in cm⁻¹, if one of its atoms moved in every primitive cell, all in step, with the other atoms held, as a root mean square over sites and directions: Ti 271, Al 215 and C 600. That leaves out the forces between an atom and its own copies, the nearest 3.0 Å away, so an atom that moved alone could be far faster. The root mean square of all the frequencies at Γ, with the three acoustic ones as zero, is 372 cm⁻¹."]}, "run_times": {"this_calculation": ["VASP, OFR2 forces in one displaced cell for Γ phonons, 8 runs (8 atoms, 1,024 k-points): 3.4 to 11 min each on 16 vCPUs (AMD EPYC), summing to 56 min."]}}